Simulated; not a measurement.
{"formula": "Mg3Ag4Al4", "space_group": "Immm", "property": "electric field gradients and quadrupole couplings", "method": {"name": "r²SCAN", "program": "dft", "known_error": "In our tests on 74 crystals, 83 quadrupole couplings of various elements lay typically 10% from the measured ones, and within 25% four times in five, though small ones can be far off."}, "notes": ["The gradients are for atoms at rest. Vzz is the tensor's principal value of largest size. A coupling is the size of eQVzz/h, for the isotope's tabulated quadrupole moment Q (Stone, IAEA, INDC(NDS)-0833, 2021). A site's number counts its element's sites in the structure's order."], "caution": "Some of these results are doubtful; see the notes after them.", "structure": {"cell": {"a": 4.133, "b": 7.601, "c": 13.259}, "sites": [["Mg", "2a", 0, 0, 0], ["Mg", "4j", 0.5, 0, 0.3852], ["Ag", "4h", 0, 0.1903, 0.5], ["Ag", "4i", 0, 0, 0.2345], ["Al", "8l", 0, 0.3132, 0.3212]], "relaxed_in": "r²SCAN", "starting_structure": "a calculated one from the Alexandria database"}, "values": {"sites": {"Mg1": {"Vzz_1e21_V_per_m2": -0.16, "asymmetry": 0.87, "isotope": "25Mg", "quadrupole_coupling_size_MHz": 0.787, "highest_NQR_line_MHz": 0.213}, "Mg2": {"Vzz_1e21_V_per_m2": 1.42, "asymmetry": 0.44, "isotope": "25Mg", "quadrupole_coupling_size_MHz": 6.81, "highest_NQR_line_MHz": 1.97}, "Ag1": {"Vzz_1e21_V_per_m2": 6.39, "asymmetry": 0.47}, "Ag2": {"Vzz_1e21_V_per_m2": 9.96, "asymmetry": 0.3}, "Al": {"Vzz_1e21_V_per_m2": -0.96, "asymmetry": 0.46, "Vzz_axis": "at 30° to its shortest bond (to Ag)", "isotope": "27Al", "quadrupole_coupling_size_MHz": 3.39, "highest_NQR_line_MHz": 0.978}}}, "ground_state": {"method": "r²SCAN", "program": "dft", "energy_above_hull_meV_per_atom": 98, "magnetic_order": "none"}, "notes_on_the_results": {"notes": ["By Löwdin's projections, Al's p orbital along the axis of Vzz holds 1.01 electrons, and the two across it 0.90 each on average. These counts move charge from anions to cations, so they compare only between sites with like neighbours, and to about 0.03 electron. In our tests an imbalance of under 0.2 electron followed the gradient poorly.", "At Mg1, Mg2, Ag1 and Ag2, a coarser mesh of k-points may change the gradient by up to a quarter, or by 0.04 × 10²¹ V/m² where it is small.", "Where the asymmetry is near 1, Vzz's sign and axis say little."]}, "run_times": {"this_property": ["r²SCAN single point with electric field gradients, 2 runs (11 atoms): 11 s (960 k-points) and 12 s (480 k-points) on 16 vCPUs (AMD EPYC).", "r²SCAN single point (11 atoms, 480 k-points): 9 s on 16 vCPUs (AMD EPYC).", "Together these used 8.5 vCPU-minutes."]}}